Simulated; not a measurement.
{"formula": "Tl2PuTe3", "space_group": "C2/m", "property": "relaxed structure and formation energy", "method": {"name": "r²SCAN+rVV10", "program": "dft", "known_error": "On compounds of Pa to Cm in our tests, with or without rVV10, it missed over 50 measured formation enthalpies by 0.07 to 0.08 eV per atom and 147 volumes by 2.2% on average."}, "notes": ["A learned potential took the relaxation's first steps, and DFT finished it. No distortion of lower symmetry was looked for, except any that an order of spins or orbitals brings, so the crystal may be unstable against one.", "The values with spin–orbit coupling rest on a further run, with no atom moved and the spins started along c. All the others leave it out. With Pa to Cm we haven't tested the coupling's effect on the formation energy against measurement, and it can differ much between functionals and between programs.", "The hull is built from a list of measured and predicted phases of these elements, in the same method. Most of those were relaxed by a learned potential and then loosely by DFT, which in a few left the potential's cell as it was.", "In our tests the cohesive energies of Th to Cm missed by up to 1 eV per atom.", "Without spin–orbit coupling, which lowers free atoms of Tl, Pb, Bi and Po, the cohesive energy is too high.", "The density takes Pu's mass number as 244.", "The states at the Fermi level are averaged over about 0.1 eV.", "A label such as Tl1 counts that element's sites, in the structure's order.", "Our list of phases has no other structure of this formula, so none was compared.", "A partly filled 5f shell has several states in r²SCAN, and a calculation can end in one that is up to 0.1 eV per atom above the lowest, with another gap and another ranking of the magnetic orders. In our tests, r²SCAN's volumes for metals with moments on plutonium ran from 6% too small to 10% too large.", "The moments on plutonium are the spins alone, without the orbital moment, which opposes the spin and is usually as large or larger. The real moments on plutonium, and their order, may be quite different, and in many such metals they vanish. With five 5f electrons plutonium's real moment is about 1 μB at most, and with six it is zero, so a larger spin here doesn't mean a larger real moment.", "Plutonium has no stable isotope, so this crystal is radioactive.", "DFT can miss strong correlation in the 5f bands of plutonium, so the real states at the Fermi level may be quite different.", "r²SCAN+rVV10 can give a metal moments that are too large, or that the real one lacks, and can choose the wrong order."], "values": {"formation_energy_eV_per_atom": -0.75, "energy_above_hull_meV_per_atom": 45, "cohesive_energy_eV_per_atom": 3.4, "band_gap_eV": 0.0, "states_at_fermi_level_per_eV_per_atom": 0.61, "unenhanced_sommerfeld_coefficient_mJ_per_K2_per_mol_of_atoms": 1.44, "density_g_per_cm3": 8.15, "volume_Å3_per_atom": 35.15, "magnetic_order": "antiferromagnetic", "kind_of_order_is_decided_in_this_method": true, "net_moment_μB_per_formula_unit": 0.0, "formation_energy_with_spin_orbit_eV_per_atom": -0.716, "band_gap_with_spin_orbit_eV": 0.0, "states_at_fermi_level_with_spin_orbit_per_eV_per_atom": 0.57, "dimensions_of_bonding": 3, "is_polar": false, "nearest_neighbours_Å": {"Pu–Te": 3.07, "Tl–Te": 3.26}, "neighbours": {"Tl1": "6 Te (2 at 3.27 and 4 at 3.48 Å) [TlTe₆ octahedron, angles 81 to 99°]", "Tl2": "6 Te (2 at 3.26 and 4 at 3.38 Å) [TlTe₆ octahedron, angles 85 to 95°]", "Tl3": "6 Te (2 at 3.33, 2 at 3.44 and 2 at 3.46 Å) [TlTe₆ octahedron, angles 80 to 104°]", "Pu": "6 Te (2 at 3.07, 2 at 3.08 and 2 at 3.09 Å) [PuTe₆ octahedron, angles 81 to 97°]", "Te1": "2 Pu at 3.09 Å and 4 Tl (1 at 3.26, 1 at 3.27 and 2 at 3.46 Å)", "Te2": "2 Pu at 3.07 and 3.08 Å and 4 Tl at 3.33 to 3.48 Å"}, "lowest_mixture_of_other_formulas": [{"formula": "Tl5Te3", "space_group": "I4/mcm", "share_of_atoms": 0.444, "formation_energy_eV_per_atom": -0.338, "structure_is_from": "the Materials Project"}, {"formula": "PuTe2", "space_group": "P4/nmm", "share_of_atoms": 0.333, "formation_energy_eV_per_atom": -1.239, "structure_is_from": "the Materials Project"}, {"formula": "TlPuTe2", "space_group": "R-3m", "share_of_atoms": 0.222, "formation_energy_eV_per_atom": -1.043, "structure_is_from": "Alexandria"}], "energy_above_that_mixture_meV_per_atom": 45}, "structure": {"cell": {"a": 7.841, "b": 13.765, "c": 8.216, "beta": 107.93}, "sites": [["Tl", "2a", 0, 0, 0], ["Tl", "2d", 0, 0.5, 0.5], ["Tl", "4g", 0, 0.3454, 0], ["Pu", "4h", 0, 0.1709, 0.5], ["Te", "4i", 0.2104, 0, 0.712], ["Te", "8j", 0.2428, 0.1801, 0.2698]], "relaxed_in": "r²SCAN+rVV10", "before_relaxation": {"source": "a calculated one from the Alexandria database", "space_group": "C2/m", "cell": {"a": 7.987, "b": 13.715, "c": 8.351, "beta": 107.91}, "sites": [["Tl", "2a", 0, 0, 0], ["Tl", "2d", 0, 0.5, 0.5], ["Tl", "4g", 0, 0.3438, 0], ["Pu", "4h", 0, 0.1695, 0.5], ["Te", "4i", 0.2057, 0, 0.7097], ["Te", "8j", 0.2424, 0.1822, 0.2763]]}}, "notes_on_the_results": {"notes": ["Through their 6 Te, Tl1 and Tl3 each share edges with 8 Tl and 4 Pu, and corners with 2 Tl (Tl–Te–Tl 167 to 173°) and 4 Pu. Through its 6 Te, Tl2 shares edges with 6 Tl and 6 Pu, and corners with 6 Tl (Tl–Te–Tl 167 to 173°). Through its 6 Te, Pu shares edges with 9 Tl and 3 Pu, and corners with 6 Tl.", "The formation energy is relative to hcp Tl, distorted δ-Pu (not its usual form, antiferromagnetic in r²SCAN+rVV10, unlike the real metal) and trigonal Te."]}, "run_times": {"relaxation_and_ground_state": ["The learned potential PET-OMat, first guess at the structure, which DFT may not use (12 atoms): 10 s on 4 vCPUs (AMD EPYC).", "r²SCAN+rVV10 single point (12 atoms, 3×3×3 k-mesh, spin-polarised): 6.8 min on 4 vCPUs (Intel Xeon).", "r²SCAN+rVV10 single point, 16 runs (spin-polarised, light settings): from 87 s to 9.3 min (both of those: 24 atoms, 60 k-points) on 16 vCPUs, summing to 66 min.", "r²SCAN+rVV10 single point, 2 runs (24 atoms, spin-polarised): 15 min (90 k-points, light settings) and 44 min (147 k-points) on 32 vCPUs (Intel Xeon).", "r²SCAN+rVV10 relaxation, 4 runs (spin-polarised): from 5.9 min (12 atoms, 100 k-points, 9 steps) to 24 min (24 atoms, 120 k-points, 4 steps) on 16 vCPUs, summing to 66 min.", "r²SCAN+rVV10 relaxation, 2 runs (24 atoms, spin-polarised): 40 min (50 k-points, 5 steps) and 51 min (147 k-points, 2 steps) on 32 vCPUs (Intel Xeon).", "r²SCAN+rVV10 single point with band energies (24 atoms, 120 k-points, bands at 119 k-points, spin-polarised): 32 min on 32 vCPUs (Intel Xeon).", "r²SCAN+rVV10 single point with density of states (24 atoms, 30 k-points, 240-point k-mesh for the density of states, spin-polarised): 18 min on 16 vCPUs (Intel Xeon).", "r²SCAN+rVV10+SOC single point with density of states (24 atoms, 30 k-points, 240-point k-mesh for the density of states): 32 min on 32 vCPUs (Intel Xeon).", "Together these used 155 vCPU-hours."]}}